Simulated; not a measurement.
{"property": "capture of carriers at a defect's level", "host": "wurtzite ZnO", "formula": "ZnO", "space_group": "P6_3mc", "defect": "Bi on a site of Zn", "symbol": "Bi_Zn", "level": "(+3/+2)", "series": ["Capture at the levels of Bi_Zn in wurtzite ZnO", "Capture at the (+3/+2) level of Bi_Zn in wurtzite ZnO, alone and with a neighbouring defect", "Capture at the (+3/+2) level of defects on a site of Zn in wurtzite ZnO", "Capture at the (+3/+2) level of Bi on a cation's site, in several hosts"], "method": "Every value is calculated by DFT, and not measured, in our plane-wave PAW DFT code. Each is under its method's name: the screened hybrid HSE06; DD-r²SCAN, which is r²SCAN with a share of 1/ε∞ = 0.229 of unscreened exact exchange; the middle-range hybrid HISS; or plain r²SCAN, whose gap is too narrow. The cell has 140 sites, on r²SCAN's lattice, with one mean-value k-point and smooth cutoffs centred on 510 eV (HSE06 and HISS) and 540 eV (DD-r²SCAN and r²SCAN). Each charge's start came from a search of many sites, shapes and spins in r²SCAN and HSE06. HSE06 relaxed those starts. To find two states that a downhill path joins, one charge's structure is then given the other charge and relaxed. Each method relaxed both states at those spins, and followed each along the line through the minima, with closed shells kept unpolarised. Lower electronic states were searched for at both minima's structures, and not at the other points. The points take a looser SCF tolerance than the default, which moved a test's energy by under 0.2 meV. Where the carrier leaves its orbital on the defect, the difference of the two curves is extended as a straight line. Levels have Kumagai and Oba's correction (Phys. Rev. B 89, 195205), and count from that method's own band edges. The ions beyond the cell are added, as a second vibration that a point charge displaces, to the relaxation energies, Huang–Rhys factors, light, barriers and cross-sections. Cross-sections follow Alkauskas, Yan and Van de Walle (Phys. Rev. B 90, 075202), on each method's anharmonic curves. All take HSE06's electron–phonon coupling with the bands within 26 meV of the edge, uncorrected for the cell's charge, and a point charge's Sommerfeld factor at HSE06's harmonic mean mass. That analysis is by our own code. There is no spin–orbit coupling, dispersion term, vibrational entropy or narrowing of the gap by vibrations.", "lab_check": {"result": "This kind missed most of the marks that were set before it was compared with measurements. Only its levels passed. The figures are HSE06's, mostly for Si, Ge and GaN, and no gate oxide or silicon nitride was checked.", "levels": "Passed in HSE06 and DD-r²SCAN, and missed in the other two. 55 of 57 were found, and missed by 0.13 eV on average (10% of the gap), and by up to 0.67. DD-r²SCAN's missed by 0.13, HISS's by 0.18 and r²SCAN's by 0.28. Differences within a host missed by 0.14 eV, which is 90% of their mean size, though those over 0.2 eV had the right sign in 93% of pairs. The only three in oxides (Ga₂O₃ and ZnO) were all about 0.4 eV too shallow (34 to 71% of their depth). HSE06's gaps of GaN and AlN are 8% too narrow, and the other hybrids' 5 to 16% too wide. Oxides' gaps may be further off.", "relaxation_energies": "Missed. 20 were too large by 0.17 eV on average (53% of the measured mean), as an offset and not a factor, and the other hybrids' were larger still. In GaN about 0.07 eV of that comes from how the measured ones are defined. Changes within a host were good to 28%, and those over 0.1 eV had the right sign in 96% of pairs. Ten phonon energies were 37% too low, largely as they leave out the ions beyond the cell.", "light": "Missed. All 16 energies were too low, by 0.45 eV on average (17%; DD-r²SCAN's missed by 12% and HISS's by 11%) and by up to 1.3 in ZnO, though changes over 0.2 eV within a host all had the right sign. Ten widths in GaN were within 11% on average, but their order was unreliable.", "cross_sections": "Missed badly. 30 of 44 got a value. The 16 that release under three times their relaxation energy were off by a median factor of 10, and by up to 10⁵. The other 14 were off by a median factor of about 6,000, and by up to 10¹⁰ or more, nearly all too low, as were all 7 at attractive centres.", "barriers": "Missed. The cross-sections' own had a value for only 11, which missed by 0.02 eV on average, or as much as their size. Of the 16 classical barriers on the curves, 8 were under 0.1 eV, and the rest were 0.12 to 2.3 eV. So a high barrier or a small cross-section here doesn't show that the real capture is slow."}, "known_error": "A random sample, of 69 levels of 25 defects, was repeated in HSE06 in a cell about twice as large, at one k-point. In gaps over 2 eV the levels moved by 0.3% of the gap on average, the relaxation energies by 1.5% of their mean and the barriers by 5% of theirs. In narrower gaps those were 1.3%, 7% and 27%, the last mostly in a few cases. Cross-sections typically moved under twofold, but at worst by over 10⁵ (in Ge). By the later, fuller set of those repeats, about one in nine distances between the minima, and one in seven Huang–Rhys factors, moved by 10% or more. Searching 26 crossings in all coordinates changed their barriers by about 20% of their mean, and lowered 5 by over 0.1 eV. In a small cell, VASP's HSE06 repeated 172 sums of the two relaxation energies to 0.3% of their mean in the wider gaps, and to 0.5% in the narrower. In one more it ended in another electronic state, and was 55% higher. A barrier that rests on an extended curve is rough. Searching 47 defects again, with three times the random moves, found a state that was over 0.1 eV lower at 5 of their 154 stable charges (3%), all in oxides.", "definitions": "Q is the mass-weighted distance along the straight line from the higher charge's minimum (x = 0) to the lower's (x = 1). A charge's relaxation energy is its energy at the other's structure above its own minimum. Its phonon energy is from the cell's curvature along Q about that minimum, and its Huang–Rhys factor counts the phonons in its relaxation. A barrier on the curves is the least classical energy at which the two states meet, with the carrier at its band's edge. Tunnelling or a crossing off the line can make a real activation energy far lower, and a repulsive centre's field adds to it. Marcus's is (released − λ)²/4λ, for the mean relaxation energy λ, where the two are within twofold. A capture is inverted if it releases more than the final charge's relaxation energy. Light's energies are vertical ones, between the level and that band's edge. They're given where they lie in the gap and both charges keep the carrier on the defect, and don't show that it glows. A width is at half height, for a Gaussian. It takes one vibration along the line for all those in the cell, and so is narrower than they would give wherever soft and stiff ones both take part. A cross-section is for direct capture by many phonons alone, into one final structure, and is the coefficient over √(3kT/m), with the density-of-states mass. It leaves out capture through excited or hydrogen-like states, other vibrations, Auger capture and light, so a real one can be far larger. The carrier is taken to be in its band, though many oxides trap holes by themselves. A host's atom between the sites, with an empty site beside it, has sometimes just swung aside by about 1 Å, with its bonds whole. A small v is a vacancy.", "notes_with_values_in_HSE06_unless_they_name_another_method": ["Some of these results are doubtful; see the notes after them."], "band_gap_eV": {"HSE06": 2.54, "DD-r²SCAN": 3.35, "HISS": 3.46, "r²SCAN": 1.26}, "level_above_valence_band_eV": {"HSE06": 0.13, "DD-r²SCAN": 0.5, "HISS": 0.65, "r²SCAN": -0.78}, "distance_between_the_minima_u½Å": {"HSE06": 6.15, "DD-r²SCAN": 6.43, "HISS": 6.32, "r²SCAN": 5.76}, "longest_move_of_an_atom_Å": {"HSE06": 0.65, "DD-r²SCAN": 0.68, "HISS": 0.69, "r²SCAN": 0.6}, "part_of_each_relaxation_energy_from_ions_beyond_the_cell_eV": 0.21, "states": [{"charge": 3, "net_spin_μB": 0, "structure_in_HSE06": "One Bi lies on a 4-fold site of Zn, with 5 O at 2.02 to 2.19 Å. Of the host's other atoms, these have drawn apart: O–Zn from 1.98 to 3.18 Å.", "relaxation_is_a_rough_one_from_an_extended_curve_in": "r²SCAN", "relaxation_energy_eV": {"HSE06": 1.02, "DD-r²SCAN": 1.11, "HISS": 1.27, "r²SCAN": 0.42}, "phonon_energy_meV": {"HSE06": 28, "DD-r²SCAN": 28, "HISS": 30, "r²SCAN": 23}, "Huang_Rhys_factor": {"HSE06": 32.0, "DD-r²SCAN": 35.0, "HISS": 39.0, "r²SCAN": 12.0}}, {"charge": 2, "net_spin_μB": 1, "structure_in_HSE06": "One Bi lies on a 4-fold site of Zn, with 4 O at 2.10 to 2.11 Å.", "relaxation_energy_eV": {"HSE06": 1.12, "DD-r²SCAN": 1.2, "HISS": 1.3, "r²SCAN": 0.89}, "phonon_energy_meV": {"HSE06": 28, "DD-r²SCAN": 29, "HISS": 30, "r²SCAN": 27}, "Huang_Rhys_factor": {"HSE06": 35.0, "DD-r²SCAN": 37.0, "HISS": 40.0, "r²SCAN": 29.0}}], "electron_capture": {"reaction": "Bi_Zn(+3) + e⁻ → Bi_Zn(+2)", "centre": "attractive", "energy_released_eV": {"HSE06": 2.41, "DD-r²SCAN": 2.85, "HISS": 2.81, "r²SCAN": 2.04}, "Marcus's_barrier_eV": {"HSE06": 0.42, "DD-r²SCAN": 0.62, "HISS": 0.45}, "emitted_light_eV": {"HSE06": 1.29, "DD-r²SCAN": 1.65, "HISS": 1.51, "r²SCAN": 1.15}, "its_width_at_0_K_eV": {"HSE06": 0.36, "DD-r²SCAN": 0.37, "HISS": 0.39, "r²SCAN": 0.34}, "doubts_on_the_cross_section": "An attractive centre often captures much faster through its hydrogen-like states.", "direct_multiphonon_cross_section_at_300_K_cm²": {"HSE06": 9.1e-20, "DD-r²SCAN": 2.5e-23, "HISS": 2.7e-21, "r²SCAN": 7.7e-19}, "its_range_among_the_hybrids_in_decades": 3.6, "in_HSE06": {"coupling_eV_per_u½Å": 0.049, "coupling_taken_at": "Bi_Zn(+2)", "Sommerfeld_factor_at_300_K": 27.0, "coefficient_at_300_K_cm³_per_s": 2.1e-12, "cross_section_cm²": {"150 K": 2.3e-20, "450 K": 5.2e-19}, "its_activation_energy_near_300_K_eV": 0.09}}, "hole_capture": {"reaction": "Bi_Zn(+2) + h⁺ → Bi_Zn(+3)", "centre": "repulsive", "energy_released_eV": {"HSE06": 0.13, "DD-r²SCAN": 0.5, "HISS": 0.65, "r²SCAN": -0.78}, "Marcus's_barrier_eV": {"HSE06": 0.21, "DD-r²SCAN": 0.09, "HISS": 0.08}, "absorbed_light_that_frees_the_carrier_eV": {"HSE06": 1.25, "DD-r²SCAN": 1.7, "HISS": 1.95, "r²SCAN": 0.11}, "doubts_on_the_cross_section": "The coupling along the line is very weak, as it is where symmetry forbids it, so other vibrations, or a band just past the edge, may carry the capture. A point charge overstates the repulsion of so heavy or weakly screened a carrier.", "direct_multiphonon_cross_section_at_300_K_cm²": {"HSE06": "under 1e-24", "DD-r²SCAN": "under 1e-24", "HISS": 1.1e-24}, "in_HSE06": {"coupling_eV_per_u½Å": 0.0008, "coupling_taken_at": "Bi_Zn(+3)", "Sommerfeld_factor_at_300_K": 7.1e-06}}, "agreement_between_methods": {"the_level_lies": {"in the gap's lower half": "HSE06, DD-r²SCAN and HISS", "outside the gap": "r²SCAN"}, "the_lower_barrier_on_the_curves_is": {"the hole's": "HSE06, DD-r²SCAN, HISS and r²SCAN"}, "the_electron's_capture_is": {"inverted": "HSE06, DD-r²SCAN, HISS and r²SCAN"}, "the_hole's_capture_is": {"not inverted": "HSE06, DD-r²SCAN, HISS and r²SCAN"}, "range_of_λ_among_the_hybrids_as_percent_of_its_mean": 19}, "atoms_in_HSE06": {"orbital_that_takes_the_carrier": "By Löwdin's projections at x = 0.5 and one k-point, which can make like atoms differ, it has 25% on Bi1 (mostly s), 13% on O1 (mostly p), 13% on O3 (mostly p), 13% on O2 (mostly p) and 11% on O4 (mostly p), and 4% on the half of the atoms that is furthest from the defect.", "bonds_and_near_distances_that_change_most_Å_from_+3_to_+2": ["O5–Zn2 3.178 → 2.075", "O5–Bi1 2.194 → 3.050", "O1–Bi1 2.019 → 2.103", "O3–Bi1 2.020 → 2.102", "O2–Bi1 2.020 → 2.102", "Zn1–O1 2.140 → 2.076"], "columns": "atom | place at x = 0, in Å from the defect's middle | move to x = 1, in Å | moments at x = 0 and 1, in μB | Bader charges likewise", "nearest_atoms": ["Bi1 | 0.00 0.00 0.00 | 0.00 0.00 0.21 | 0.00 0.14 | 2.52 2.12", "O1 | 0.00 2.00 -0.28 | 0.00 0.01 -0.13 | 0.00 0.19 | -1.19 -1.20", "O2 | 1.73 -1.00 -0.28 | 0.01 0.00 -0.12 | 0.00 0.19 | -1.19 -1.20", "O3 | -1.73 -1.00 -0.28 | -0.01 0.00 -0.12 | 0.00 0.19 | -1.19 -1.20", "O5 | 0.00 0.00 -2.19 | 0.00 0.00 -0.65 | 0.00 0.01 | -1.25 -1.31", "Zn1 | 0.00 2.00 -2.42 | 0.00 -0.06 -0.06 | 0.00 0.00 | 1.32 1.31", "Zn2 | 0.00 0.00 -5.37 | 0.00 0.00 0.45 | 0.00 0.00 | 1.28 1.31"]}, "curves_in_HSE06": {"columns": "x | Q in u½Å | the cell's energy in eV above its own minimum, of Bi_Zn(+3) | of Bi_Zn(+2). Brackets mark a point that the curve leaves out, as one charge's electrons are changing their state there or before it, and a dash one that wasn't obtained.", "points": ["-0.57 | -3.53 | 2.684 | (4.610)", "-0.47 | -2.87 | 1.466 | (3.271)", "-0.34 | -2.10 | 0.634 | 2.243", "-0.25 | -1.56 | 0.304 | 1.749", "0.00 | 0.00 | 0.000 | 0.913", "0.17 | 1.03 | 0.068 | 0.634", "0.33 | 2.05 | 0.215 | 0.450", "0.50 | 3.08 | 0.379 | 0.307", "0.67 | 4.10 | 0.529 | 0.176", "0.83 | 5.13 | 0.661 | 0.060", "1.00 | 6.15 | 0.811 | 0.000", "1.28 | 7.86 | (1.515) | 0.448", "1.31 | 8.07 | (1.698) | 0.610", "1.42 | 8.74 | (2.609) | 1.467", "1.51 | 9.28 | (3.871) | 2.701"]}, "host_crystal": {"primitive_cell_Å": ["3.2354 0.0000 0.0000", "-1.6177 2.8020 0.0000", "0.0000 0.0000 5.2115"], "supercell_matrix": [[2, 4, -1], [1, -3, -1], [-4, -3, -1]], "nearest_image_Å": 12.4, "means_over_directions_in_r²SCAN": {"optical_permittivity": 4.36, "static_permittivity": 9.08, "mean_longitudinal_optical_phonon_meV": 70}, "masses_of_one_band_and_valley_in_HSE06": {"electron": {"density_of_states": 0.25, "harmonic_mean": 0.25}, "hole": {"density_of_states": 1.7, "harmonic_mean": 0.7}}}, "notes_on_the_results": {"notes_with_values_in_HSE06_unless_they_name_another_method": ["In HSE06, DD-r²SCAN and HISS an atom moves by over 0.6 Å, so one straight vibration describes the change only roughly.", "In r²SCAN the level lies outside the gap, so one of the two charges would give up its carrier to a band."]}, "run_times": ["HSE06 relaxation and search for lower electronic states in our DFT code, 3 runs (140 atoms): 20 to 25 s each on one H100.", "HSE06 in our DFT code: both charges' relaxations, the points of both curves, and the searches for lower electronic states (140 atoms): 169 s on one H100.", "HSE06 relaxation of the perfect supercell, and band edges in the primitive cell, in our DFT code (140 atoms): 13 s on one H200.", "HSE06 electron–phonon couplings with the band edges in our DFT code (140 atoms): 130 s on one H100.", "DD-r²SCAN in our DFT code: both charges' relaxations, the points of both curves, and the searches for lower electronic states (140 atoms): 210 s on one H100.", "DD-r²SCAN relaxation of the perfect supercell, and band edges in the primitive cell, in our DFT code (140 atoms): 17 s on one H200.", "HISS in our DFT code: both charges' relaxations, the points of both curves, and the searches for lower electronic states (140 atoms): 208 s on one H100.", "HISS relaxation of the perfect supercell, and band edges in the primitive cell, in our DFT code (140 atoms): 26 s on one H200.", "r²SCAN in our DFT code: both charges' relaxations, the points of both curves, and the searches for lower electronic states (140 atoms): 869 s on 32 vCPUs (AMD EPYC).", "r²SCAN relaxation of the perfect supercell, and band edges in the primitive cell, in our DFT code (140 atoms): 12 s on 32 vCPUs (AMD EPYC)."]}